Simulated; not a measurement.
{"material": "amorphous SiO₂/largely crystalline HfO₂ with an oxide layer of 75% Pa and 25% V", "family": "dipole layers between amorphous silica and largely crystalline hafnia", "design": {"dopant": "V", "codopant": "Pa", "share": 75}, "added_cations_1e14_per_cm2": {"Pa": 5.44, "V": 1.81}, "method": "Learned potentials made this structure. NEP89 quenched the two films, and PET-MAD relaxed them, and then, with every mass set to 25 u, melted the middle of the stack at 5000 K, held it at 3200 K for 4.5 ps, cooled it to 1400 K in 9 ps and then to 100 K, and relaxed it. r²SCAN at 500 eV (PAW, Γ point, dipole correction) then relaxed it for up to 12 steps, towards 0.12 eV/Å. Atoms tagged 0 stayed where the potentials put them, and those tagged 2 moved as one body. The undoped stacks' and crystalline oxides' values were calculated beforehand in the DFT code, with the same PAW files. A threshold shift is the vacuum step of a blank, which is the same stack with a layer of HfO₂, less this stack's.", "check_against_measurements": "This method missed its check: for six elements, differences between mean shifts were 0.32 V off, where 0.25 was allowed and predicting no change gives 0.44. That supports a large change's direction, and not its size. The other quantities are unchecked. No measured shift was compared for Pa. No measured shift was compared for V.", "limits": "There is no silicon channel, gate metal or fixed charge, and the layer was put at the interface by hand. The potentials have no explicit long-range electrostatics. PET-MAD's energies favour large dipoles more than r²SCAN's do, so it probably exaggerates differences between layers. The slab's free faces can set its gap. The melt's height is fixed by an assumed volume for each oxide, which the added thickness mostly repeats.", "note": "This is one small glass. Its step scatters from glass to glass by 0.6 to 1.2 V, depending on the layer, so only the mean of many is a prediction. A state's shares are as the DFT code divides it among the atoms, and another division would give other shares.", "zero_of_the_shifts": "The blank only adds HfO₂ to HfO₂, which should shift nothing, yet its vacuum step lies 0.26 ± 0.05 V from that of the stack with no layer, for an unknown cause. So the zero of these shifts is unsure by about that much, and those from the blank were mostly more negative than the measured ones.", "threshold_shift_of_all_cells_V": {"mean": -0.267, "standard_error": 0.06, "cells": 127, "mean_from_the_stack_with_no_layer": -0.001}, "r2SCAN": {"vacuum_step_hafnia_less_silica_eV": -1.987, "slab_gap_eV": 2.539, "highest_filled_state_shares": {"O": 0.93, "Si": 0.04, "Hf": 0.01, "Pa": 0.03, "V": 0.0}, "lowest_empty_state_shares": {"O": 0.08, "Si": 0.0, "Hf": 0.0, "Pa": 0.91, "V": 0.0}, "threshold_shift_V": 0.092, "largest_force_left_eV_per_angstrom": 0.061, "dopants": {"Pa": {"effective_coordination_number": 5.38, "oxygen_bond_angstrom": 2.184, "share_of_its_oxygens_on_Si": 0.45, "share_of_its_oxygens_on_Hf": 0.42}, "V": {"effective_coordination_number": 3.95, "oxygen_bond_angstrom": 1.701, "share_of_its_oxygens_on_Si": 0.25, "share_of_its_oxygens_on_Hf": 0.12}}, "Si_O_Si_bridges": 37, "oxygens_on_one_Si": 22, "O_O_bonds": 0}, "structure_from_the_learned_potentials": {"cell_angstrom": [10.5, 10.5, 30.0], "elements": "O O O O Si Si O Si Si Si Si O O Si O O O O Si O O O Si O O O Si Si O Si Si Si Si O O O O Si O O O Si O Si O O O O Si O O O O O O Si Si O Si O O O O O Si O O O O Si O O Hf O O O O O O O O O O O O O O Hf O Hf O Hf O O Hf O O O O O Hf Hf O Hf O O O O O Hf O Hf Hf Hf O Hf O Hf O Hf O O O O O O Hf Hf Hf O Hf O O O Hf Hf Hf O O O O Hf Hf O O Pa O O O O O O Pa Pa O O O O Pa V O Pa V O O O O O O Pa O O", "tags": "1110011010111111010010010010010001010111011110111000001101001110101001011121111211222112221122121211212122222221122212121212111222121121211211121111111111111111111111111111", "positions_angstrom": [[1.711, 3.968, 11.048], [1.007, 0.757, 14.916], [7.638, 9.759, 13.655], [1.158, 9.436, 7.353], [10.282, 9.322, 8.159], [8.053, 8.255, 13.608], [2.857, 0.166, 13.227], [3.871, 9.848, 6.667], [9.603, 4.219, 17.788], [7.702, 5.45, 6.619], [3.599, 0.342, 9.533], [2.501, 6.679, 12.768], [0.68, 6.359, 10.703], [5.095, 10.378, 16.796], [4.317, 8.576, 12.604], [8.128, 4.938, 12.495], [6.388, 6.367, 6.42], [9.811, 2.86, 12.089], [8.786, 3.986, 9.012], [4.925, 8.612, 6.497], [10.29, 4.412, 9.284], [4.45, 1.598, 8.989], [5.206, 7.167, 7.18], [5.717, 4.844, 13.449], [5.641, 7.363, 8.745], [8.546, 9.056, 5.579], [3.219, 7.734, 11.787], [4.771, 2.083, 7.476], [7.656, 3.997, 5.884], [1.129, 5.022, 9.932], [1.164, 9.407, 5.741], [3.706, 4.853, 8.076], [9.131, 0.048, 5.982], [4.842, 4.929, 9.248], [3.899, 6.18, 7.14], [7.998, 3.512, 10.326], [9.299, 10.493, 7.612], [6.747, 5.794, 12.647], [3.621, 0.251, 16.297], [3.825, 6.981, 10.516], [9.624, 7.906, 7.699], [8.278, 3.398, 11.925], [0.378, 4.937, 13.383], [5.655, 3.884, 14.749], [4.335, 10.428, 10.904], [0.422, 7.996, 5.333], [2.051, 0.607, 9.968], [6.241, 6.168, 11.155], [5.202, 6.355, 9.949], [3.931, 3.467, 7.244], [6.352, 2.299, 7.343], [4.395, 0.877, 6.432], [0.125, 0.099, 5.276], [2.744, 9.601, 5.482], [5.277, 4.803, 16.048], [1.275, 10.417, 13.548], [9.46, 7.758, 6.063], [7.35, 2.36, 12.676], [7.792, 2.586, 6.69], [8.871, 6.288, 5.843], [6.862, 7.124, 13.569], [3.745, 6.856, 15.168], [10.481, 9.484, 9.752], [8.246, 1.367, 5.7], [4.268, 10.208, 12.534], [8.867, 2.793, 7.901], [1.818, 2.624, 13.41], [2.251, 5.004, 8.774], [7.91, 5.144, 8.224], [1.115, 10.049, 10.761], [3.472, 9.816, 8.255], [1.993, 8.732, 11.252], [1.805, 2.44, 19.294], [0.435, 2.519, 20.771], [1.464, 9.492, 24.722], [9.09, 2.814, 17.216], [8.362, 7.714, 19.23], [5.37, 0.458, 13.351], [5.757, 7.674, 18.941], [6.707, 5.994, 24.724], [2.836, 0.651, 19.15], [3.206, 2.424, 21.046], [1.779, 7.742, 22.905], [9.522, 9.497, 24.672], [9.518, 6.002, 24.679], [5.535, 2.37, 19.997], [0.254, 0.841, 18.925], [5.559, 0.745, 24.293], [4.309, 4.252, 22.712], [8.151, 5.998, 23.202], [0.377, 9.415, 20.591], [4.453, 7.812, 20.604], [4.309, 0.745, 22.706], [7.034, 4.247, 22.909], [7.06, 6.06, 19.426], [7.033, 0.746, 22.908], [3.145, 6.051, 20.999], [4.265, 6.004, 24.67], [6.273, 0.824, 16.195], [8.471, 4.509, 18.979], [5.563, 4.246, 24.296], [4.386, 0.657, 20.504], [7.033, 7.746, 22.911], [4.542, 4.164, 20.505], [1.782, 0.745, 22.904], [9.561, 0.746, 22.718], [9.521, 2.496, 24.673], [6.708, 9.496, 24.724], [1.779, 4.248, 22.899], [2.897, 9.494, 23.188], [4.266, 9.497, 24.661], [9.478, 0.862, 20.566], [7.046, 1.096, 14.193], [0.316, 0.744, 24.299], [9.56, 4.248, 22.719], [5.558, 7.745, 24.297], [0.9, 8.884, 13.837], [0.317, 4.245, 24.3], [8.382, 5.957, 21.088], [0.314, 7.743, 24.303], [8.376, 9.552, 21.0], [1.463, 5.991, 24.723], [5.707, 9.548, 20.712], [1.464, 2.498, 24.716], [8.464, 9.388, 17.323], [5.762, 4.583, 18.748], [1.627, 9.458, 19.058], [2.899, 5.996, 23.191], [8.149, 9.496, 23.2], [4.266, 2.497, 24.66], [9.711, 4.192, 20.687], [6.707, 2.496, 24.72], [0.424, 4.182, 18.795], [8.878, 0.949, 15.216], [8.151, 2.496, 23.199], [9.814, 7.666, 20.638], [2.898, 2.497, 23.186], [4.472, 2.573, 17.319], [8.436, 2.565, 21.105], [9.561, 7.743, 22.718], [3.173, 9.489, 21.088], [1.933, 6.002, 19.347], [7.17, 9.494, 19.243], [4.308, 7.744, 22.708], [2.753, 6.085, 17.406], [0.415, 7.079, 12.79], [6.918, 3.06, 15.327], [7.282, 6.489, 17.219], [5.426, 0.096, 18.415], [0.927, 6.828, 15.394], [0.436, 5.906, 20.806], [5.631, 5.967, 20.854], [6.334, 2.6, 17.798], [2.826, 2.163, 15.546], [8.02, 0.834, 19.068], [8.903, 7.8, 14.937], [0.702, 9.425, 17.21], [9.792, 5.467, 16.834], [5.289, 6.802, 16.655], [0.842, 3.572, 12.512], [5.444, 8.848, 16.401], [9.523, 7.619, 16.92], [2.348, 5.996, 15.74], [4.499, 2.793, 14.448], [9.013, 7.869, 12.342], [0.517, 0.226, 12.106], [1.479, 2.218, 17.18], [2.294, 4.334, 15.394], [2.954, 4.174, 19.25], [9.992, 0.756, 16.788], [2.961, 7.871, 19.172], [0.427, 7.433, 18.816]]}, "structure_after_r2SCAN": {"cell_angstrom": [10.5, 10.5, 30.0], "elements": "O O O O Si Si O Si Si Si Si O O Si O O O O Si O O O Si O O O Si Si O Si Si Si Si O O O O Si O O O Si O Si O O O O Si O O O O O O Si Si O Si O O O O O Si O O O O Si O O Hf O O O O O O O O O O O O O O Hf O Hf O Hf O O Hf O O O O O Hf Hf O Hf O O O O O Hf O Hf Hf Hf O Hf O Hf O Hf O O O O O O Hf Hf Hf O Hf O O O Hf Hf Hf O O O O Hf Hf O O Pa O O O O O O Pa Pa O O O O Pa V O Pa V O O O O O O Pa O O", "tags": "1110011010111111010010010010010001010111011110111000001101001110101001011121111211222112221122121211212122222221122212121212111222121121211211121111111111111111111111111111", "positions_angstrom": [[1.762, 3.89, 11.028], [1.075, 0.594, 14.908], [7.67, 9.557, 13.631], [1.158, 9.436, 7.353], [10.282, 9.322, 8.159], [8.102, 8.061, 13.537], [2.922, 0.103, 13.234], [3.871, 9.848, 6.667], [9.646, 4.03, 17.669], [7.702, 5.45, 6.619], [3.623, 0.328, 9.532], [2.505, 6.639, 12.792], [0.737, 6.286, 10.784], [5.204, 10.203, 16.675], [4.342, 8.511, 12.606], [8.204, 4.801, 12.483], [6.388, 6.367, 6.42], [9.889, 2.766, 11.987], [8.786, 3.986, 9.012], [4.925, 8.612, 6.497], [10.284, 4.409, 9.322], [4.45, 1.598, 8.989], [5.206, 7.167, 7.18], [5.772, 4.635, 13.282], [5.641, 7.363, 8.745], [8.546, 9.056, 5.579], [3.237, 7.671, 11.792], [4.771, 2.083, 7.476], [7.656, 3.997, 5.884], [1.151, 4.979, 9.945], [1.164, 9.407, 5.741], [3.706, 4.853, 8.076], [9.131, 0.048, 5.982], [4.864, 4.906, 9.226], [3.899, 6.18, 7.14], [7.989, 3.457, 10.3], [9.299, 10.493, 7.612], [6.808, 5.642, 12.564], [3.747, 0.096, 16.151], [3.879, 6.89, 10.564], [9.624, 7.906, 7.699], [8.342, 3.275, 11.867], [0.454, 4.798, 13.374], [5.722, 3.73, 14.619], [4.38, 10.38, 10.89], [0.422, 7.996, 5.333], [2.082, 0.578, 10.003], [6.348, 6.098, 11.084], [5.25, 6.318, 9.93], [3.931, 3.467, 7.244], [6.352, 2.299, 7.343], [4.395, 0.877, 6.432], [0.125, 0.099, 5.276], [2.744, 9.601, 5.482], [5.434, 4.691, 15.899], [1.342, 10.293, 13.514], [9.46, 7.758, 6.063], [7.46, 2.182, 12.598], [7.792, 2.586, 6.69], [8.871, 6.288, 5.843], [6.904, 6.941, 13.536], [3.859, 6.674, 15.085], [10.498, 9.463, 9.751], [8.246, 1.367, 5.7], [4.323, 10.135, 12.507], [8.867, 2.793, 7.901], [1.857, 2.482, 13.4], [2.251, 5.004, 8.774], [7.91, 5.144, 8.224], [1.15, 9.984, 10.747], [3.472, 9.816, 8.255], [2.031, 8.668, 11.231], [1.868, 2.243, 19.164], [0.51, 2.349, 20.658], [1.532, 9.313, 24.599], [9.113, 2.612, 17.148], [8.448, 7.533, 19.088], [5.437, 0.36, 13.336], [5.827, 7.495, 18.854], [6.775, 5.814, 24.602], [2.908, 0.459, 19.027], [3.282, 2.245, 20.914], [1.847, 7.562, 22.782], [9.59, 9.318, 24.549], [9.586, 5.822, 24.556], [5.6, 2.199, 19.847], [0.328, 0.648, 18.838], [5.627, 0.565, 24.17], [4.377, 4.072, 22.589], [8.219, 5.818, 23.08], [0.444, 9.203, 20.478], [4.522, 7.645, 20.494], [4.377, 0.565, 22.584], [7.103, 4.067, 22.786], [7.13, 5.878, 19.335], [7.102, 0.566, 22.786], [3.227, 5.859, 20.87], [4.333, 5.825, 24.547], [6.403, 0.659, 16.125], [8.532, 4.341, 18.867], [5.631, 4.066, 24.173], [4.458, 0.482, 20.378], [7.101, 7.567, 22.788], [4.602, 3.992, 20.376], [1.85, 0.565, 22.782], [9.629, 0.566, 22.596], [9.589, 2.316, 24.55], [6.776, 9.317, 24.602], [1.848, 4.069, 22.776], [2.965, 9.314, 23.066], [4.334, 9.317, 24.539], [9.535, 0.689, 20.446], [7.16, 0.935, 14.115], [0.384, 0.564, 24.177], [9.628, 4.069, 22.597], [5.627, 7.566, 24.174], [0.972, 8.762, 13.789], [0.385, 4.065, 24.177], [8.457, 5.782, 20.967], [0.382, 7.563, 24.18], [8.44, 9.374, 20.863], [1.531, 5.811, 24.6], [5.781, 9.379, 20.583], [1.532, 2.318, 24.593], [8.599, 9.236, 17.185], [5.829, 4.42, 18.631], [1.686, 9.277, 18.945], [2.968, 5.816, 23.068], [8.217, 9.316, 23.078], [4.334, 2.317, 24.538], [9.791, 4.008, 20.572], [6.776, 2.316, 24.597], [0.481, 3.994, 18.653], [8.993, 0.814, 15.096], [8.219, 2.316, 23.076], [9.888, 7.465, 20.518], [2.966, 2.318, 23.064], [4.594, 2.409, 17.16], [8.503, 2.392, 20.978], [9.63, 7.563, 22.596], [3.248, 9.319, 20.967], [2.016, 5.82, 19.232], [7.248, 9.316, 19.114], [4.376, 7.565, 22.586], [2.977, 5.923, 17.316], [0.435, 6.948, 12.846], [6.963, 2.874, 15.206], [7.348, 6.381, 17.094], [5.509, -0.055, 18.298], [1.027, 6.717, 15.444], [0.522, 5.71, 20.697], [5.714, 5.786, 20.762], [6.436, 2.41, 17.699], [2.891, 1.982, 15.431], [8.079, 0.662, 18.945], [9.055, 7.582, 14.8], [0.748, 9.223, 17.116], [9.789, 5.267, 16.696], [5.352, 6.625, 16.62], [0.907, 3.452, 12.478], [5.568, 8.676, 16.309], [9.606, 7.42, 16.833], [2.459, 5.846, 15.673], [4.511, 2.689, 14.363], [9.063, 7.717, 12.265], [0.556, 0.138, 12.112], [1.54, 2.02, 17.075], [2.371, 4.181, 15.384], [3.006, 3.988, 19.126], [10.072, 0.569, 16.69], [3.021, 7.694, 19.077], [0.499, 7.214, 18.692]]}, "run_times": ["melt and quench of 2 cells with the learned potential PET-MAD, 64 runs (172 atoms): 1,989 to 6,439 s each on 4 vCPUs (AMD EPYC, Intel Xeon).", "r²SCAN relaxation, 128 runs (172 atoms): 423 to 2,079 s each on 16 vCPUs (AMD EPYC, Intel Xeon).", "HSE06 single point, 4 runs (172 atoms): 623 to 1,666 s each on 16 vCPUs (AMD EPYC, Intel Xeon)."]}